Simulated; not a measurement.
{"formula": "MnFe3Sb2(PO4)6", "space_group": "P1", "property": "orbital make-up of the electronic states", "method": {"name": "r²SCAN+U (U = 1.7 eV on Mn and 2.5 eV on Fe), with Löwdin's projections of the states", "program": "our DFT code", "known_error": "In our tests on eleven compounds of Cr to Ni, VASP's U, which acts on other orbitals than our DFT code's, gave the d states 1 to 9 points more of the valence edge, in one made the lowest empty state another band's, and moved the d states' centre up by up to 0.4 eV and the anion's p down by up to 0.6 in the five where those were compared, while another choice of orbitals often changes a share by 10 to 60% of itself."}, "notes": ["Our DFT code projects the states on free atoms' orbitals, made orthogonal by Löwdin's method, and our own script averages over energy, so counts and shares are approximate.", "A shell's centre is the mean energy of the middle 80% of its filled states, over all its element's atoms, and its marks are the means around their 10% and 90% points. Its count includes its share of the bonds, so a formally empty shell has one too.", "What a shell has below the lowest energy that is counted, as in the 2s bands of N, O and F, is left out, so its count can be short.", "Energies are from the valence-band top, and states are counted down to −12 eV, or −17 for Sb 5s. A shell may have gaps between its marks, so its centre is a mean and needn't be a level. Weight in a distant band can pull a mark far out, and the centre too.", "The U lowers the filled states of the shell that it acts on and raises the empty ones, so these figures depend on its size.", "The shares of the highest filled and the lowest empty state are means over any states that are degenerate with them. Those within 0.3 eV can differ, since a flatter band nearby can outweigh that state.", "The rest of the states lies in shells that aren't named, such as most elements' outer s, or in no orbital, as between the atoms. Most metals' empty p shells aren't projected on, so their neighbours' counts and shares take in part of that weight.", "These states are calculated without spin–orbit coupling, which would split Sb 5p.", "The remaining notes are on the crystal's structure and ground state.", "In our tests on oxides, the gap in r²SCAN with a U missed measured ones by 0.5 eV on average, and was about as often too wide as too narrow.", "r²SCAN+U can choose the wrong magnetic order, or give one to a crystal that really has none.", "With a U, an order of the d orbitals can distort a crystal far more than it really does."], "caution": "The crystal's structure or ground state is in some doubt; see the notes after the results.", "structure": {"cell": {"a": 8.44, "b": 8.542, "c": 8.697, "alpha": 115.45, "beta": 90.6, "gamma": 119.53}, "sites": [["Mn", "1a", 0, 0, 0], ["Fe", "1a", 0.1501, 0.2968, 0.5564], ["Fe", "1a", 0.4786, 0.9349, 0.479], ["Fe", "1a", 0.6917, 0.3597, 0.0641], ["Sb", "1a", 0.2927, 0.5882, 0.9802], ["Sb", "1a", 0.8085, 0.6156, 0.4831], ["P", "1a", 0.0842, 0.4592, 0.2875], ["P", "1a", 0.3033, 0.1636, 0.8041], ["P", "1a", 0.3828, 0.1734, 0.3101], ["P", "1a", 0.5959, 0.8796, 0.8093], ["P", "1a", 0.7859, 0.8506, 0.2721], ["P", "1a", 0.8615, 0.4059, 0.7401], ["O", "1a", 0.0705, 0.3101, 0.1025], ["O", "1a", 0.0764, 0.4716, 0.759], ["O", "1a", 0.1112, 0.4058, 0.4263], ["O", "1a", 0.1311, 0.9944, 0.8208], ["O", "1a", 0.2133, 0.0606, 0.1525], ["O", "1a", 0.2288, 0.6815, 0.3379], ["O", "1a", 0.2415, 0.3055, 0.7831], ["O", "1a", 0.3588, 0.2949, 0.4878], ["O", "1a", 0.3608, 0.0681, 0.6457], ["O", "1a", 0.4313, 0.0254, 0.3113], ["O", "1a", 0.4562, 0.6964, 0.8416], ["O", "1a", 0.4616, 0.3233, 0.9779], ["O", "1a", 0.5123, 0.8153, 0.6214], ["O", "1a", 0.5616, 0.3522, 0.2956], ["O", "1a", 0.5906, 0.8083, 0.2885], ["O", "1a", 0.6155, 0.0776, 0.9509], ["O", "1a", 0.7354, 0.1777, 0.6114], ["O", "1a", 0.7867, 0.8971, 0.82], ["O", "1a", 0.7884, 0.6583, 0.2397], ["O", "1a", 0.8268, 0.8974, 0.1216], ["O", "1a", 0.8358, 0.5321, 0.671], ["O", "1a", 0.8459, 0.469, 0.9289], ["O", "1a", 0.8859, 0.4386, 0.2844], ["O", "1a", 0.9434, 0.0236, 0.4481]], "relaxed_in": "r²SCAN+U (U = 1.7 eV on Mn and 2.5 eV on Fe)", "starting_structure": "a calculated one from the Materials Project"}, "values": {"filled_shells": {"Mn 3d": {"electrons_per_atom": 4.9, "centre_eV": -3.27, "lower_mark_eV": -6.0, "upper_mark_eV": -0.8}, "Fe 3d": {"electrons_per_atom": 5.6, "centre_eV": -5.86, "lower_mark_eV": -7.9, "upper_mark_eV": -2.0}, "Sb 5s": {"electrons_per_atom": 1.7, "centre_eV": -5.99, "lower_mark_eV": -10.4, "upper_mark_eV": -0.6}, "Sb 5p": {"electrons_per_atom": 1.3, "centre_eV": -4.32, "lower_mark_eV": -7.9, "upper_mark_eV": -1.0}, "P 3p": {"electrons_per_atom": 1.0, "centre_eV": -5.29, "lower_mark_eV": -7.4, "upper_mark_eV": -2.5}, "O 2p": {"electrons_per_atom": 5.1, "centre_eV": -3.16, "lower_mark_eV": -7.2, "upper_mark_eV": -0.7}}, "shares_within_0.3_eV_of_the_valence_band_top_percent": {"O 2p": 78, "Mn 3d": 10, "Sb 5s": 5, "Fe 3d": 2, "Sb 5p": 2, "the rest": 3}, "shares_within_0.3_eV_of_the_conduction_band_bottom_percent": {"Mn 3d": 54, "O 2p": 29, "Fe 3d": 4, "P 3p": 2, "Sb 5p": 1, "the rest": 10}, "shares_of_the_highest_filled_state_percent": {"O 2p": 72, "Mn 3d": 19, "Sb 5s": 3, "Sb 5p": 1, "Fe 3d": 1, "the rest": 3}, "shares_of_the_lowest_empty_state_percent": {"Mn 3d": 53, "O 2p": 25, "Fe 3d": 9, "P 3p": 2, "Sb 5p": 1, "the rest": 10}, "other_spins_edge_below_the_valence_band_top_eV": 0.23, "other_spins_edge_above_the_conduction_band_bottom_eV": 0.53, "top_and_bottom_have_opposite_spins": false}, "ground_state": {"method": "r²SCAN+U", "program": "our DFT code", "energy_above_hull_meV_per_atom": 57, "magnetic_order": "ferrimagnetic", "kind_of_order_is_decided_in_this_method": false}, "notes_on_the_results": {"notes": ["The remaining notes are on the crystal's structure and ground state.", "The crystal's relaxation began in space group R3 with 36 atoms in the primitive cell, and didn't keep that symmetry.", "The magnetic order is undecided, since the lowest states are too close to rank with confidence.", "The electrons with a U may settle in several states, and this is the lowest that a search found in this cell."]}, "run_times": {"this_property": ["Our DFT code, r²SCAN+U single point with density of states (36 atoms, 4×4×4 k-mesh, 576-point k-mesh for the density of states, spin-polarised): 12 min on 16 vCPUs (AMD EPYC)."]}}